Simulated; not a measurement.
{"formula": "Mg3PtIn", "space_group": "C2/m", "property": "orbital make-up of the electronic states", "method": {"name": "r²SCAN, with Löwdin's projections of the states", "program": "our DFT code", "known_error": "In our tests on 61 crystals, our DFT code and VASP agreed within 0.05 eV on a centre and 1 point on a share nine times in ten, but another choice of orbitals often changes a share by 10 to 60% of itself, and typically moves a centre by 0.1 eV, or by 0.3 for an early metal's d and 0.7 for a metal's p."}, "notes": ["Our DFT code projects the states on free atoms' orbitals, made orthogonal by Löwdin's method, and our own script averages over energy, so counts and shares are approximate.", "A shell's centre is the mean energy of the middle 80% of its filled states, over all its element's atoms, and its marks are the means around their 10% and 90% points. Its count includes its share of the bonds, so a formally empty shell has one too.", "Energies are from the Fermi level, and states are counted down to −12 eV, or −17 for In 5s and In 5p. A shell may have gaps between its marks, so its centre is a mean and needn't be a level. Weight in a distant band can pull a mark far out, and the centre too.", "Densities of states are of both spins, and are converged to about 5%, except beside narrow peaks and in dips. Those at the Fermi level are averaged over about 0.1 eV, so beside a steep edge they take in its tail.", "These states are calculated without spin–orbit coupling, which would split In 5p and Pt 5d."], "caution": "Some of these results are doubtful; see the notes after them.", "values": {"filled_shells": {"Pt 5d": {"electrons_per_atom": 9.4, "centre_eV": -3.43, "lower_mark_eV": -4.6, "upper_mark_eV": -2.1}, "In 5s": {"electrons_per_atom": 1.5, "centre_eV": -5.99, "lower_mark_eV": -8.1, "upper_mark_eV": -2.0}, "In 5p": {"electrons_per_atom": 3.3, "centre_eV": -2.61, "lower_mark_eV": -5.8, "upper_mark_eV": -0.5}}, "states_at_the_fermi_level_per_eV_per_atom": 0.23, "mean_states_per_eV_per_atom_in_ranges_from_the_fermi_level": {"−1.5 to 0 eV": 0.37, "−0.3 to 0 eV": 0.28, "0 to 0.3 eV": 0.23, "0 to 1.5 eV": 0.3}, "shares_at_the_fermi_level_percent": {"In 5p": 39, "Pt 5d": 9, "In 5s": 4, "the rest": 48}, "states_at_the_fermi_level_per_eV_per_atom_of_its_element": {"Pt 5d": 0.11, "In 5s": 0.047, "In 5p": 0.45}}, "structure": {"cell": {"a": 10.078, "b": 4.564, "c": 8.887, "beta": 92.44}, "sites": [["Mg", "4i", 0.0941, 0, 0.362], ["Mg", "4i", 0.1278, 0, 0.8947], ["Mg", "4i", 0.3865, 0, 0.3649], ["Pt", "4i", 0.2445, 0, 0.6184], ["In", "4i", 0.4113, 0, 0.8704]], "relaxed_in": "r²SCAN", "starting_structure": "a calculated one from the Alexandria database"}, "ground_state": {"method": "r²SCAN", "program": "our DFT code", "energy_above_hull_meV_per_atom": 68, "magnetic_order": "none"}, "notes_on_the_results": {"notes": ["Within 1.5 eV of the Fermi level the density of states, per eV and atom and averaged over about 0.1 eV, is highest (0.45) at −1.05 eV. Within 1.5 eV of the Fermi level it is lowest (0.23) at +0.15 eV.", "The rest of the states lies in shells that aren't named, such as most elements' outer s, or in no orbital, as between the atoms. At the Fermi level it is so large that the named shells are a poor description. Most metals' empty p shells aren't projected on, so their neighbours' counts and shares take in part of that weight."]}, "run_times": {"this_property": ["Our DFT code, r²SCAN single point with density of states (10 atoms, 324 k-points, 2,048-point k-mesh for the density of states): 48 s on 16 vCPUs (Intel Xeon)."]}}